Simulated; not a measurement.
{"formula": "EuUO3", "space_group": "Pnma", "property": "electric field gradients and quadrupole couplings", "method": {"name": "r²SCAN+U (U = 1 eV on uranium)", "program": "dft", "known_error": "In our tests on 74 crystals, none a known magnet or with a U, 83 quadrupole couplings lay typically 10% from the measured ones, but small ones can be far off, and in four salts with nearly degenerate d orbitals Fe's Mössbauer splittings were mostly 1.6 to 3 times too large."}, "notes": ["The gradients are for atoms at rest. Vzz is the tensor's principal value of largest size. A coupling is the size of eQVzz/h, for the isotope's tabulated quadrupole moment Q (Stone, IAEA, INDC(NDS)-0833, 2021). A site's number counts its element's sites in the structure's order.", "Spin–orbit coupling is left out, which can move the gradients at and beside Eu and U. In our tests it moved some heavy elements' by next to nothing, and Bi's in Bi₂Se₃ by over half.", "We haven't compared a gradient at Eu with measurement, so the known error doesn't cover it.", "The gradients are those of the magnetic state, whose order, uneven filling of the orbitals or slight distortion can give a site a gradient or an asymmetry that the structure's symmetry forbids. Where it makes a site's atoms differ, the largest is given. An NQR line leaves out the hyperfine field of that order, which would split it.", "The remaining notes are on the crystal's structure and ground state.", "r²SCAN can make the volume of a compound of divalent Eu 5% too small.", "The ground state's moments on uranium are the spins alone, without the orbital moments that spin–orbit coupling brings. The real moments on uranium, and their order, may be quite different, or they may vanish.", "r²SCAN puts europium's filled 4f states too high, so the real gap may be much wider than r²SCAN's.", "The ground state's two gaps alone don't show whether spin–orbit coupling has inverted the bands.", "With spin–orbit coupling a gap in r²SCAN+U is usually too narrow, unless the bands are inverted, so it needn't be nearer the real one than the gap without.", "r²SCAN+U can choose the wrong magnetic order, or give one to a crystal that really has none."], "caution": "Some of these results are doubtful; see the notes after them.", "values": {"sites": {"Eu": {"Vzz_1e21_V_per_m2": -14.3, "asymmetry": 0.55, "isotope": "151Eu", "quadrupole_coupling_size_MHz": 313, "highest_NQR_line_MHz": 89.2}, "U": {"Vzz_1e21_V_per_m2": null}, "O1": {"Vzz_1e21_V_per_m2": 0.5, "asymmetry": 0.72, "Vzz_axis": "at 88° to its shortest bond (to U)", "isotope": "17O", "quadrupole_coupling_size_MHz": 0.311, "highest_NQR_line_MHz": 0.086}, "O2": {"Vzz_1e21_V_per_m2": 1.98, "asymmetry": 0.45, "Vzz_axis": "at 89° to its shortest bond (to U)", "isotope": "17O", "quadrupole_coupling_size_MHz": 1.23, "highest_NQR_line_MHz": 0.355}}}, "structure": {"cell": {"a": 6.151, "b": 8.576, "c": 6.013}, "sites": [["Eu", "4c", 0.0494, 0.25, 0.4853], ["U", "4a", 0, 0, 0], ["O", "4c", 0.4473, 0.25, 0.6246], ["O", "8d", 0.1975, 0.5643, 0.6973]], "relaxed_in": "r²SCAN+U (U = 1 eV on uranium)", "starting_structure": "a calculated one from the Materials Project"}, "ground_state": {"method": "r²SCAN+U", "program": "dft", "energy_above_hull_meV_per_atom": 29, "magnetic_order": "ferromagnetic"}, "notes_on_the_results": {"notes": ["In 10²¹ V/m², Vzz comes out as +12.3 (asymmetry 0.98) at U. That isn't given as a value, since the f shell may be partly filled, and this calculation can't be relied on for which of its orbitals are filled.", "By Löwdin's projections, O1's p orbital along the axis of Vzz holds 1.63 electrons, and the two across it 1.62 each on average; O2's p orbital along the axis of Vzz holds 1.62 electrons, and the two across it 1.62 each on average. These counts move charge from anions to cations, so they compare only between sites with like neighbours, and to about 0.03 electron. In our tests an imbalance of under 0.2 electron followed the gradient poorly.", "Where the asymmetry is near 1, Vzz's sign and axis say little.", "The remaining notes are on the crystal's structure and ground state.", "The electrons with a U may settle in several states, and this is the lowest that a search found in this cell."]}, "run_times": {"this_property": ["r²SCAN+U single point with electric field gradients (20 atoms, 144 k-points, spin-polarised): 3.4 min on 16 vCPUs (Intel Xeon).", "r²SCAN+U single point (20 atoms, 144 k-points, spin-polarised): 49 s on 16 vCPUs (AMD EPYC).", "Together these used 67 vCPU-minutes."]}}